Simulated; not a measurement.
{"formula": "K2BiCrSe4", "space_group": "P2/m", "property": "relaxed structure and formation energy", "method": {"name": "r²SCAN+rVV10", "program": "dft"}, "notes": ["A learned potential took the relaxation's first steps, and DFT finished it. No distortion of lower symmetry was looked for, except any that an order of spins or orbitals brings, so the crystal may be unstable against one.", "The values with spin–orbit coupling rest on a further run, with no atom moved and the spins started along c. All the others leave it out. In our tests on four compounds of Pb, formation energies lay 0.12 eV per atom below measured enthalpies on average without the coupling, and 0.03 below with it.", "The hull is built from a list of measured and predicted phases of these elements, in the same method. Most of those were relaxed by a learned potential and then loosely by DFT, which in a few left the potential's cell as it was.", "In our tests the cohesive energies of 22 transition metals missed by 0.4 eV per atom on average, and a compound carries its elements' errors in proportion.", "Without spin–orbit coupling, which lowers free atoms of Tl, Pb, Bi and Po, the cohesive energy is too high.", "A label such as K1 counts that element's sites, in the structure's order.", "Our list of phases has no other structure of this formula, so none was compared.", "Its gap is called direct or indirect in the zone of the magnetic cell, which is twice as large as the crystal's primitive cell and folds its bands.", "Without a U, the gap in r²SCAN+rVV10 of a compound with moments on an open d shell can be several times too narrow.", "r²SCAN+rVV10 can choose the wrong magnetic order, or give one to a crystal that really has none."], "structure": {"cell": {"a": 7.08, "b": 4.029, "c": 7.855, "beta": 107.03}, "sites": [["K", "1a", 0, 0, 0], ["K", "1e", 0.5, 0.5, 0], ["Bi", "1f", 0, 0.5, 0.5], ["Cr", "1g", 0.5, 0, 0.5], ["Se", "2m", 0.2662, 0, 0.7045], ["Se", "2n", 0.2983, 0.5, 0.3113]], "relaxed_in": "r²SCAN+rVV10", "before_relaxation": {"source": "a calculated one from the Alexandria database", "space_group": "P2/m", "cell": {"a": 7.166, "b": 4.086, "c": 7.963, "beta": 107.08}, "sites": [["K", "1a", 0, 0, 0], ["K", "1e", 0.5, 0.5, 0], ["Bi", "1f", 0, 0.5, 0.5], ["Cr", "1g", 0.5, 0, 0.5], ["Se", "2m", 0.267, 0, 0.7009], ["Se", "2n", 0.3013, 0.5, 0.3154]]}}, "values": {"formation_energy_eV_per_atom": -0.969, "energy_above_hull_meV_per_atom": 61, "cohesive_energy_eV_per_atom": 3.34, "band_gap_eV": 0.93, "gap_is_direct": false, "least_direct_gap_eV": 1.09, "density_g_per_cm3": 5.08, "volume_Å3_per_atom": 26.78, "magnetic_order": "antiferromagnetic", "kind_of_order_is_decided_in_this_method": true, "net_moment_μB_per_formula_unit": 0.0, "formation_energy_with_spin_orbit_eV_per_atom": -0.931, "band_gap_with_spin_orbit_eV": 0.87, "dimensions_of_bonding": 3, "is_polar": false, "nearest_neighbours_Å": {"Cr–Se": 2.62, "Bi–Se": 2.9, "K–Se": 3.15}, "neighbours": {"K1": "6 Se at 3.39 Å [KSe₆ octahedron, angles 73 to 107°]", "K2": "6 Se (4 at 3.15 and 2 at 3.17 Å)", "Bi": "6 Se (4 at 2.90 and 2 at 2.91 Å) [BiSe₆ octahedron, angles 80 to 100°]", "Cr": "6 Se (2 at 2.62 and 4 at 2.66 Å) [CrSe₆ octahedron, angles 81 to 99°]", "Se1": "1 Cr at 2.62 Å, 2 Bi at 2.90 Å and 3 K (2 at 3.15 and 1 at 3.39 Å)", "Se2": "2 Cr at 2.66 Å, 1 Bi at 2.91 Å and 3 K (1 at 3.17 and 2 at 3.39 Å)"}, "lowest_mixture_of_other_formulas": [{"formula": "KBiSe2", "space_group": "R-3m", "share_of_atoms": 0.5, "formation_energy_eV_per_atom": -0.928}, {"formula": "KCrSe2", "space_group": "R-3m", "share_of_atoms": 0.5, "formation_energy_eV_per_atom": -1.133, "structure_is_by_analogy": true}], "energy_above_that_mixture_meV_per_atom": 61}, "notes_on_the_results": {"notes": ["Through its 6 Se, Bi shares edges with 2 Bi and 4 Cr. Through its 6 Se, Cr shares edges with 4 Bi and 2 Cr. That count leaves out K.", "The formation energy is relative to bcc K, rhombohedral Bi, antiferromagnetic bcc Cr and trigonal Se."], "on_the_method": {"known_error": "On compounds with a large volume per atom in our tests, it missed measured formation enthalpies by 0.06 eV per atom and volumes by 1.7% on average. Its competing phases and elements may have used any of our builds. Put on one zero, their energies agreed within 0.13 meV per atom in nine of ten, but about one magnetic run in fifty ended in another state."}}, "run_times": {"relaxation_and_ground_state": ["The learned potential PET-OMat, first guess at the structure, which DFT may not use (8 atoms): 7 s on 4 vCPUs (Intel Xeon).", "r²SCAN+rVV10 single point, 5 runs (8 atoms, spin-polarised): from 12 s to 87 s (both of those: 96 k-points, light settings) on 4 vCPUs (Intel Xeon), summing to 4.0 min.", "r²SCAN+rVV10 single point, 10 runs (spin-polarised): from 9 s (16 atoms, 48 k-points, light settings) to 51 s (8 atoms, 168 k-points) on 16 vCPUs (Intel Xeon), summing to 2.6 min.", "r²SCAN+rVV10 relaxation (8 atoms, 96 k-points, spin-polarised, 5 steps): 12 s on 16 vCPUs (Intel Xeon).", "r²SCAN+rVV10 single point with band energies, 4 runs (16 atoms, spin-polarised): from 17 s (30 k-points, bands at 13 k-points) to 62 s (84 k-points, bands at 118 k-points) on 16 vCPUs (Intel Xeon), summing to 2.7 min.", "r²SCAN+rVV10+SOC single point with band energies (16 atoms, 30 k-points, bands at 13 k-points): 47 s on 16 vCPUs (Intel Xeon).", "Together these used 1.9 vCPU-hours."]}}